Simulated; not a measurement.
{"formula": "Li5NAt2", "space_group": "Immm", "property": "refractive index and optical absorption", "method": {"name": "r²SCAN with spin–orbit coupling, by independent particles, with the shift that would give HSE06's gap without the coupling, and without excitons, local fields or phonons", "program": "dft", "known_error": "In our tests it missed 15 measured gaps of compounds of Tl, Pb or Bi by 0.4 eV on average, mostly too low, and eight refractive indices were 4% too high."}, "notes": ["Each transition is smeared by 0.1 eV, which limits how well an onset is placed.", "The remaining notes are on the crystal's structure and ground state.", "Rough estimates, from structures that learned potentials relaxed, put some other structures of this formula higher, and DFT didn't calculate them.", "Nearly all the compounds of At from which the hull is built are copies of like elements' compounds, so a missing competing phase is likelier than usual.", "Spin–orbit coupling, left out unless a result names it, is strong in At. In our r²SCAN tests it raised four astatides' formation energies by 0.2 eV per At atom, lowered KAtF₄'s by as much, and narrowed the astatides' gaps by up to 0.9 eV.", "The gap in r²SCAN is typically 20 to 30% too narrow, by our tests."], "values": {"refractive_index_at_long_wavelengths": 2.11, "electronic_permittivity": 4.44, "refractive_index_at_589_nm": 2.24, "refractive_index_at_589_nm_by_polarisation": {"along a": 2.23, "along b": 2.26, "along c": 2.24}, "birefringence_at_long_wavelengths": 0.027, "birefringence_at_589_nm": 0.033, "abbe_number": null, "onset_of_direct_absorption_at_1_per_μm_eV": 2.71, "onset_above_band_gap_eV": 0.05, "onset_of_direct_absorption_at_10_per_μm_eV": 3.67, "direct_absorption_at_589_nm_per_μm": 0, "efficiency_of_an_ideal_solar_cell_0.5_μm_thick_by_direct_absorption_percent": 8.5}, "structure": {"cell": {"a": 4.15, "b": 6.633, "c": 12.688}, "sites": [["Li", "2a", 0, 0, 0], ["Li", "8l", 0, 0.3013, 0.3911], ["N", "2b", 0, 0.5, 0.5], ["At", "4j", 0.5, 0, 0.3306]], "relaxed_in": "r²SCAN", "starting_structure": "a guess, made by putting other elements into another crystal's structure, with its cell estimated from like compounds, by learned potentials and a fit to DFT's volumes"}, "ground_state": {"method": "r²SCAN", "program": "dft", "energy_above_hull_meV_per_atom": 0, "magnetic_order": "none"}, "notes_on_the_results": {"notes": ["Every transition is moved up by 0.41 eV, which without the coupling would make the least direct gap 2.90 eV, as in HSE06. The coupling narrows r²SCAN's least direct gap by 0.25 eV, to 2.25 eV, which the shift makes 2.65 eV. The band gap is taken as 2.65 eV too, since the change in r²SCAN's would leave the one in HSE06 at 2.69 eV, above that direct gap.", "The polarisations' onsets lie close together: their spread, from where one reaches 1 per μm to where all do, is 0.06 eV.", "Up to 10 eV, the mean ε₂, smoothed by 0.1 eV, has peaks of 5.7 at 4.6 eV and 5.6 at 6.8 eV.", "The mean index rises by 0.1445 from 656 to 486 nm, for an Abbe number of 8.6, which doesn't count, since the crystal absorbs at or near those wavelengths.", "Sunlight (AM1.5G) offers 4.5 mA/cm² above the band gap of 2.65 eV, of which a film 500 nm thick on a mirror, with no reflection at its front, absorbs 3.9. With only the radiative loss of a perfect absorber with that gap, a film's efficiency would be 8.5%.", "Without the coupling, by the same functional and shift, absorption would reach 1 per μm at 2.93 eV, which is 0.17 eV above its band gap of 2.76 eV; the index at 589 nm would be 2.19; the Abbe number would be 11.3; a film's efficiency would be 5.0%.", "HSE06's own gap with the coupling is 2.49 eV, where this spectrum takes 2.65."]}, "run_times": {"this_property": ["r²SCAN single point (8 atoms, 48 k-points): 5 s on 4 vCPUs (Intel Xeon).", "HSE06 single point with band energies (8 atoms, 48 k-points, bands at 3 k-points): 21 s on 16 vCPUs (Intel Xeon).", "r²SCAN+SOC single point with band energies (8 atoms, 48 k-points, with a search for the band edges over many further k-points): 27 s on 16 vCPUs (AMD EPYC).", "r²SCAN+SOC single point with independent-particle optics (8 atoms, 135 k-points, 8,640-point k-mesh for the optics, 68 empty bands): 26 min on 32 vCPUs (Intel Xeon).", "r²SCAN single point with independent-particle optics (8 atoms, 135 k-points, 8,640-point k-mesh for the optics, 34 empty bands): 84 s on 16 vCPUs (AMD EPYC).", "r²SCAN single point with independent-particle optics (8 atoms, 120 k-points, 34 empty bands, k·p interpolation between the k-points): 4.1 min on 4 vCPUs (Intel Xeon).", "Together these used 15 vCPU-hours."]}}